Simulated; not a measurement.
{"property": "migration barrier of a dopant or an impurity", "host": "ZnO", "host_structure": "wurtzite", "guest": "Fe", "defect": "interstitial Fe", "charge": 2, "unpaired_electrons": 4, "choice_of_charge": "A rough first look in r²SCAN tried the charges +3, +2, +1 and 0, and set aside 0, for which it had no lowest form that held its carriers. This one was taken as the lowest of the rest over part of the gap. It needn't be the stable one at a given Fermi level.", "definition": "The highest point of the lowest path that was found on which the guest can travel without end in at least one direction, counted from the defect's lowest form (a form is a relaxed local minimum), at a fixed charge and spin. As for diffusion in equilibrium, the path needn't pass through that form, though a guest that starts there has to get out of it first. The guest may take a host atom's site while that atom stays beside it (within 3.3 Å for the lowest form, unless the path has a lower one, and about 4.7 Å on the way, or 0.3 Å more in the larger cell). It leaves out the energy to form the defect, and any trapping at others.", "method": "Plane-wave PAW DFT in our DFT code, on the host's r²SCAN lattice, with the supercell fixed and all atoms free. Forms were relaxed from many starts and joined by climbing-image elastic bands, in r²SCAN at 420 eV, in 96 sites with one mean-value k-point. The search then went on from its low forms and hops in 300 sites with one mean-value k-point. In all it took 106 relaxations and 101 bands in r²SCAN. r²SCAN's barrier is from single points on the deciding structures, at 520 eV with 2×2×2 k-points. HSE06's adds to each of those the change from r²SCAN to HSE06 in the 96-site cell, where both relaxed the forms and the bands. HSE06 had no search of its own. The number of unpaired electrons was held, and a path on which it changes could be lower. A charged cell has a uniform background, and no correction, which would nearly cancel in a barrier. There is no zero-point, thermal, spin–orbit or added dispersion term.", "known_errors": "Against measured barriers of interstitials, r²SCAN missed 13 in covalent semiconductors, mostly silicon, by 0.11 eV on average (at worst 0.75 too low); 5 of H, Li and He in TiO₂, SnO₂ and In₂O₃ by 0.42 eV on average (at worst 1.15 too low); and 10 loosely measured ones, most in nitrides, by 0.43 eV on average (at worst 1.15 too low). HSE06 did about as well. None was of a halogen or in HfO₂, ZrO₂ or Al₂O₃, and a measured barrier can include trapping or be along a harder direction. The search can miss a lower form or path. A second one, with other random starts and twice the effort, moved 3 of 97 barriers by over 0.1 eV. VASP, on the same structures, came within 0.02 eV of 18 r²SCAN barriers of closed-shell defects in hosts with a gap, on average, and 0.11 at worst.", "migration_barrier_eV": {"r2SCAN": 0.29, "HSE06": 0.49}, "r2SCAN_barrier_is_for_travel": "within the (0 0 1) plane", "directions": {"about": "These are r²SCAN's as relaxed, and those by extent count from form A. Directions and planes are in the conventional cell, and stand for their equivalents, which together may span more dimensions than one path does. All but the lowest had a lighter search, and so are upper bounds.", "r2SCAN_barriers_by_extent_of_travel_eV": {"within the (0 0 1) plane": 0.29, "in all three dimensions": 0.5}}, "path": {"about": "Structures and energies here are r²SCAN's as relaxed, before the final single points, and energies count from form A. A letter stands for all of a form's copies by symmetry, and a hop may be taken either way. Up to five of the lowest forms are listed, with those on the path. Other atoms than those named may lie well off their sites.", "forms": {"A": {"r2SCAN_energy_eV": 0.0, "is": "Fe between the sites. Nearest to the guest are 1 O at 1.87 Å and 4 O at 2.21 to 2.23 Å."}, "B": {"r2SCAN_energy_eV": 0.13, "is": "Fe between the sites. Nearest to the guest are 3 O at 1.91 Å."}, "C": {"r2SCAN_energy_eV": 0.15, "is": "Fe 0.3 Å from a site of Zn, with a displaced Zn atom 2.8 Å from it. Nearest to the guest are 2 O at 1.89 Å and 2 O at 2.15 to 2.16 Å."}, "D": {"r2SCAN_energy_eV": 0.15, "is": "Fe 0.9 Å from a site of Zn, with a displaced Zn atom 2.5 Å from it. Nearest to the guest are 2 O at 1.84 to 1.90 Å and 2 O at 2.14 to 2.26 Å."}, "E": {"r2SCAN_energy_eV": 0.17, "is": "Fe on a site of Zn, with a displaced Zn atom 3.0 Å from it. Nearest to the guest are 4 O at 1.90 to 2.07 Å."}}, "hops": [{"hop": 1, "between": ["A", "B"], "largest_moves": "Zn by 0.7 Å and Fe by 0.6 Å", "r2SCAN_energies_along_it_eV": [0.0, 0.09, 0.11, 0.15, 0.13]}, {"hop": 2, "between": ["D", "B"], "largest_moves": "Fe by 1.6 Å and Zn by 1.5 Å", "r2SCAN_energies_along_it_eV": [0.15, 0.21, 0.29, 0.23, 0.19, 0.19, 0.13], "is_the_highest": true, "its_moments_or_occupations_change_on_the_way": true}, {"hop": 3, "between": ["D", "D"], "largest_moves": "Fe by 0.5 Å", "r2SCAN_energies_along_it_eV": [0.15, 0.17, 0.19, 0.16, 0.15]}], "a_sequence_of_hops_that_repeats": [1, 2, 3, 2, 1], "at_the_highest_saddle": "Nearest to the guest are 2 O at 1.81 to 1.86 Å and 1 O at 2.10 Å."}, "r2SCAN_as_relaxed_by_sites_in_the_supercell_eV": {"96": 0.29, "300": 0.29, "96, for the larger cell's form and saddle": 0.29}, "structures": {"about": "The cells are the host's r²SCAN ones. The atoms are those within 4.5 Å of the guest, in Å from it, as r²SCAN relaxed them. The saddle needn't lie beside the lowest form.", "space_group": "P6_3mc (186)", "conventional_cell_ang": [[3.235, 0.0, 0.0], [-1.618, 2.802, 0.0], [0.0, 0.0, 5.211]], "supercell_ang": [[0.0, 0.0, -15.634], [8.088, -14.008, 0.0], [-8.088, -14.008, 0.0]], "lowest_form": ["Fe 0.00 0.00 0.00", "O 0.00 1.35 1.29", "O -1.55 0.43 -1.52", "O 1.56 0.43 -1.52", "O -1.54 -1.28 0.97", "O 1.54 -1.27 0.97", "Zn 0.00 1.64 -1.81", "Zn -1.76 -1.55 -1.04", "Zn 1.77 -1.55 -1.04", "Zn -1.78 0.54 1.90", "Zn 1.78 0.54 1.89", "O 0.00 -2.28 -1.53", "Zn 0.00 -2.35 1.74", "Zn -3.22 1.42 -0.91", "Zn 3.22 1.42 -0.91", "O -3.25 1.44 1.06", "O 3.25 1.44 1.06", "Zn 0.00 3.31 1.70", "O 0.00 3.49 -1.68", "Zn -1.70 0.43 -3.61", "Zn 1.70 0.43 -3.61", "O -1.63 0.50 3.80", "O 1.64 0.50 3.80", "O 0.00 1.46 -3.98", "Zn 0.00 -2.35 -3.54", "Zn -3.22 -2.28 1.67", "Zn 3.22 -2.28 1.67", "O 0.00 -4.16 1.05", "Zn 0.00 -4.21 -0.93", "O 0.00 -2.29 3.68", "O -3.34 -2.37 -1.61", "O 3.35 -2.37 -1.61"], "highest_saddle": ["Fe 0.00 0.00 0.00", "O 0.60 -1.69 0.26", "O -1.02 1.49 0.45", "O 0.55 0.41 -1.98", "Zn 0.82 1.47 1.75", "Zn 0.63 -1.69 -1.84", "Zn -1.15 1.53 -1.78", "O 2.20 1.50 0.44", "Zn -1.06 -2.46 1.11", "O -2.55 -1.34 0.43", "Zn -2.71 0.50 1.13", "Zn 2.24 1.44 -1.57", "Zn -2.64 -1.40 -1.56", "O 0.60 0.55 3.35", "O -1.09 -2.40 -2.24", "Zn 2.27 -2.38 1.07", "O -2.68 0.47 -2.18", "Zn -1.07 3.44 1.06", "O -1.01 -2.32 3.05", "Zn 3.82 0.48 1.08", "Zn 0.60 -1.40 3.71", "O 2.32 -2.40 -2.24", "O 3.82 -1.37 0.44", "O -2.64 0.48 3.08", "O -1.02 3.36 -2.18", "Zn 0.59 0.45 -4.13", "Zn -1.13 1.43 3.85", "Zn 2.32 3.46 1.00", "O 0.60 4.23 0.44", "Zn 3.87 -1.40 -1.54", "O 2.20 -2.31 3.03", "O -1.03 -4.26 0.42", "O 3.82 0.47 -2.15"]}, "warnings_in_any_run_including_those_set_aside": {"cutoff_below_recommended": "The cutoff of 420 eV is below the recommended 500 eV.", "changed_orbitals": "An atom's p, d or f electrons moved to other orbitals or atoms between two SCF runs.", "changed_spin": "The magnetic moment of an atom or the cell changed by 0.3 Bohr magnetons between two SCF runs.", "neb_electronic_states": "The barrier may be based on energies from two different electronic states.", "neb_end_point": "The last end point is at least 0.041 eV higher than another geometry on the same side of the energy maximum, so the barrier from this end point is underestimated."}, "run_times": ["a first look at one charge, with several r²SCAN relaxations side by side, in our DFT code (97 atoms): 828 s on 16 vCPUs (AMD EPYC).", "a stretch of the search, which is many r²SCAN relaxations and elastic bands, in our DFT code, 6 runs (97 atoms): 376 to 6,957 s each on 16 vCPUs (AMD EPYC).", "r²SCAN single point, in our DFT code, 4 runs (97 atoms): 38 to 49 s each on 16 vCPUs (AMD EPYC).", "a stretch of the search, which is many r²SCAN relaxations and elastic bands, in our DFT code, 5 runs (301 atoms): 5,892 to 8,245 s each on 32 vCPUs (AMD EPYC).", "r²SCAN single point, at the higher cutoff and on the finer mesh, in our DFT code, 5 runs (301 atoms): 630 to 1,235 s each on 16 vCPUs (AMD EPYC).", "r²SCAN single point, at the higher cutoff and on the finer mesh, in our DFT code, 2 runs (301 atoms): 591 to 682 s each on 32 vCPUs (AMD EPYC).", "relaxations in r²SCAN and then in HSE06, in our DFT code, 3 runs (97 atoms): 296 to 756 s each on 16 vCPUs (AMD EPYC).", "elastic bands in r²SCAN and then in HSE06, with their ends' relaxations, in our DFT code, 2 runs (97 atoms): 1,587 to 3,370 s each on 16 vCPUs (AMD EPYC).", "HSE06 single point, in our DFT code (97 atoms): 223 s on 16 vCPUs (AMD EPYC)."]}